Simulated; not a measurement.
{"formula": "TlCuF5", "space_group": "C2/c", "property": "electric field gradients and quadrupole couplings", "method": {"name": "r²SCAN+U (U = 3 eV on Cu)", "program": "dft", "known_error": "In our tests on 74 crystals, none a known magnet or with a U, 83 quadrupole couplings lay typically 10% from the measured ones, but small ones can be far off, and in four salts with nearly degenerate d orbitals Fe's Mössbauer splittings were mostly 1.6 to 3 times too large."}, "notes": ["The gradients are for atoms at rest. Vzz is the tensor's principal value of largest size. A coupling is the size of eQVzz/h, for the isotope's tabulated quadrupole moment Q (Stone, IAEA, INDC(NDS)-0833, 2021). A site's number counts its element's sites in the structure's order.", "Spin–orbit coupling is left out, which can move the gradients at and beside Tl. In our tests it moved some heavy elements' by next to nothing, and Bi's in Bi₂Se₃ by over half.", "We haven't compared a gradient at Tl with measurement, so the known error doesn't cover it.", "The gradients are those of the magnetic state, whose order, uneven filling of the orbitals or slight distortion can give a site a gradient or an asymmetry that the structure's symmetry forbids. Where it makes a site's atoms differ, the largest is given. An NQR line leaves out the hyperfine field of that order, which would split it.", "The remaining notes are on the crystal's structure and ground state.", "In our tests on five chlorides and bromides, the gap in r²SCAN with a U was up to 1.5 eV too narrow. We have tested no fluoride, whose gap may be several eV too narrow.", "r²SCAN+U can choose the wrong magnetic order, or give one to a crystal that really has none.", "Where Cu is beyond divalent, the gap and the moments can be false: r²SCAN with a U gave both to LaCuO₃, whose films are paramagnetic metals (Wang et al., arXiv:2504.07369, 2025)."], "caution": "Some of these results are doubtful; see the notes after them.", "structure": {"cell": {"a": 9.139, "b": 6.409, "c": 7.563, "beta": 114.07}, "sites": [["Tl", "4e", 0, 0.4461, 0.25], ["Cu", "4a", 0, 0, 0], ["F", "4e", 0, 0.0746, 0.25], ["F", "8f", 0.0156, 0.2941, 0.9705], ["F", "8f", 0.2575, 0.0458, 0.6342]], "relaxed_in": "r²SCAN+U (U = 3 eV on Cu)", "starting_structure": "a calculated one from the Alexandria database"}, "values": {"sites": {"Tl": {"Vzz_1e21_V_per_m2": -36.9, "asymmetry": 0.05}, "Cu": {"Vzz_1e21_V_per_m2": -26.2, "asymmetry": 0.39, "Vzz_axis": "at 90° to its shortest bond (to F)", "isotope": "63Cu", "quadrupole_coupling_size_MHz": 139, "highest_NQR_line_MHz": 71.4}, "F1": {"Vzz_1e21_V_per_m2": -10.1, "asymmetry": 0.97}, "F2": {"Vzz_1e21_V_per_m2": -9.64, "asymmetry": 0.81}, "F3": {"Vzz_1e21_V_per_m2": 19.8, "asymmetry": 0.01}}}, "ground_state": {"method": "r²SCAN+U", "program": "dft", "energy_above_hull_meV_per_atom": 37, "magnetic_order": "antiferromagnetic"}, "notes_on_the_results": {"notes": ["By Löwdin's projections, Cu's d orbitals hold 9.12 electrons, and dxy + dx²−y² − (dxz + dyz)/2 − dz² is −0.77, with z along the axis of Vzz. These counts move charge from anions to cations, so they compare only between sites with like neighbours, and to about 0.03 electron. A positive imbalance makes Vzz more positive, but uneven p orbitals, which aren't counted, often outweigh it.", "Where the asymmetry is near 1, Vzz's sign and axis say little.", "The remaining notes are on the crystal's structure and ground state.", "The electrons with a U may settle in several states, and this is the lowest that a search found in this cell."]}, "run_times": {"this_property": ["r²SCAN+U single point with electric field gradients (28 atoms, 120 k-points, spin-polarised): 2.3 min on 16 vCPUs (Intel Xeon).", "r²SCAN+U single point (28 atoms, 120 k-points, spin-polarised): 70 s on 16 vCPUs (AMD EPYC).", "Together these used 55 vCPU-minutes."]}}